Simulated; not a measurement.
{"film": "amorphous Ga₂O₃", "defect": "one added H", "series": "Added H atoms in amorphous Ga₂O₃, from site to site", "method": "Plane-wave PAW DFT in our DFT code, at the one k-point (¼, ¼, ¼) and at the film's own fixed lattice. r²SCAN found the structures, with the middle of a smooth cutoff at 330 eV in the searches and then at 540 eV. HSE06, DD-PBE0 and HISS are single points at those structures, at 510 eV. DD-PBE0 has 1/ε∞ = 0.307 of exact exchange, by the film's calculated ε∞, and HISS is a double range-separated hybrid. An even number of electrons was relaxed without spin, and then tested for a lower magnetic state in r²SCAN, but in the hybrids only at saddles with a narrow gap. \"HSE06, relaxed\" is no single point, but has each structure converged again in HSE06. At each charge DFT relaxed starting structures about the site, and for a full shell that stayed there a learned potential proposed more. The lowest form at the site was taken, which needn't be the lowest in the cell. Where hops were searched, it then settled, step by step, into any lower minimum that it reaches with its electrons kept, either over less than 0.2 eV or, if that minimum is no hop away, by a way no higher than its lowest hop. Values are for the settled form unless they say otherwise. H was searched throughout one sphere, of radius 3.5 Å about an O, so its forms lie at different places. At +1 it's a hydroxyl. At −1 it was searched as H⁻ on metal, and separately as a hydroxyl beside two electrons that metals trap within 4.2 Å of the H, and a level takes the lower of those in each method unless it says otherwise. That second search mostly began by drawing two metals together as the O between them made way. It had no learned potential, hops or settling, so how fast its form arises is unknown, and charge 0 wasn't started from it. A formation energy has the Fermi level at the conduction edge, counts O from ½O₂ and H from ½H₂ at rest, and has Kumagai and Oba's correction for a charge's images. A level (q/q′) is the Fermi level at which those charges tie. Levels are counted from the same method's conduction edge in the perfect cell, with its atoms at rest, so a negative one is in the gap and a positive one in the band. That edge is at Γ, from a 2×2×2 mesh. Electrons that spread over more than a quarter of the atoms are the band's, and give no value. Atoms' shares and charges, lengths and harmonic wavenumbers are r²SCAN's. A free energy adds the ideal gas and three modes for each atom that comes or goes, and no other change in the film's vibrations or edges. To see whether the glass itself had relaxed, each full shell's form was undone, with any missing O put back in the best of up to 25 holes. A form one hop away wasn't, and may include such a gain. It's the end of one of the lowest few hops, and others may end lower. In, Ga and Zn count as bonded to O within 2.65, 2.35 and 2.5 Å, and to H within 2.45, 2.2 and 2.25. A bond to O is broken or made if it passes that by 0.15 Å on both sides. Coordinates are in Å from the O, the vacant site, the H or the middle of two H.", "film's_making": "The film is modelled by 8 cubic, periodic and stoichiometric cells of 180 atoms, with no surface and no hydrogen of their own. A learned potential cooled each from a melt, at 10 K/ps from 1,900 to 700 K, at no pressure. r²SCAN relaxed the cells to zero pressure, though a cube keeps a shear stress of about 1 GPa, and aged them: it put a vacancy (neutral, and +2) or a proton at each O, or a hydride beside each metal atom, relaxed, undid that and relaxed again, and kept any form that was over 0.04 eV lower with no O–O or metal–metal bond. A wider search can still find lower ones. A sputtered or ALD film isn't made so, and its structure may differ.", "known_errors": "At 34 sites r²SCAN's search was repeated with twice the effort and another seed. Of their 60 forms, 49 kept their energy within 0.05 eV. Seven came out lower, by up to 0.4 eV (about 30% of r²SCAN's gap), and four higher, by up to 0.75. Forms in five compositions were relaxed again in cells eight times as large, in r²SCAN at the lower cutoff and with no new search. Some bare vacancies then gave their electrons to the band, and fell by 0.4 to 1.5 eV (30% of r²SCAN's gap or more), so the small cell can hold forms that a film wouldn't. They were all three neutral ones whose filled level lay within 0.3 eV of the conduction edge, three of 13 from there to 0.7, and seven of nine at +1 within 0.6, but none of 13 deeper forms. With electrons kept at the defect, 39 levels moved by 0.05 eV (root mean square; 4% of that gap), and 81 formation energies by 0.06, but 20 others, in which more than five atoms move over 0.5 Å, by 0.18 (15%). At the same structures, 16 r²SCAN levels differed in VASP by 0.04 eV, and 40 formation energies by 0.07 (root mean squares; 3 and 5% of the gap). From each method's conduction edge, 29 levels lay on average 0.57 eV higher in r²SCAN than in the RPA with G₀W₀'s edge, and 0.40 higher in HSE06 (19 and 14% of G₀W₀'s gap). DD-PBE0's and HISS's differed from the RPA's by 2 and 5% of it (root mean squares), though their gaps are 17% wider. Those tests were made before the hydroxyl was searched at −1. With about twice the starts its energy stayed within 0.05 eV at 17 of 24 sites, fell at six, by up to 0.3 eV (about 25% of r²SCAN's gap), and rose at one, by 0.4. A site then also starts from the whole cell's other minima, which lowered about one in eight, by a median of 0.3 eV and up to 1.2. Others may be missed by as much. In cells eight times as large, 20 forms with two electrons trapped beside one H were relaxed again too. Five of the nine whose filled level lay over r²SCAN's conduction edge or within 0.3 eV of it gave them to the band, but none of 11 deeper ones. With their electrons kept, their levels moved by 0.05 eV (root mean square; 3% of r²SCAN's gap). With the hydroxyl, 13 r²SCAN levels differed in VASP by 0.02 eV (2% of the gap), and 11 lay on average 0.57 eV over the RPA's, HSE06's 0.36 over, DD-PBE0's 0.04 under and HISS's 0.06 over (19, 12, 1 and 2% of G₀W₀'s gap). The correction for images puts its whole charge at the H, which by a model of two point charges lowers its level by about 0.02 eV.", "lab_check": "We found no measured thermodynamic level or formation energy of this defect in an amorphous film, so those and their trends with composition are unchecked. r²SCAN and HSE06 make H a shallow donor in crystalline ZnO, In₂O₃ and β-Ga₂O₃, as H or muonium is observed to be, while DD-PBE0 and HISS put its (+1/−1) level 0.3 eV under β-Ga₂O₃'s conduction edge. In dense amorphous InGaZnO₄ each method makes the lowest H⁺ stabler than the lowest H⁻ up to the conduction edge, in all eight cells, and in HSE06 no neutral atom was stable at any of 58 sites, as measured carriers and muons imply. A hydroxyl beside two trapped electrons, which was searched after that check, is stabler than the cell's lowest H⁺ at the edge in one of them in DD-PBE0 and HISS, and in none in r²SCAN or HSE06. With no bar set, H⁻'s filled level there (at the 50 or so sites where it stood out from the valence band) was on average 27% shallower in HSE06 than a measured state that grows with H but may be OH's, and 3 to 6% deeper in HISS and DD-PBE0. Five of hydrogen's harmonic wavenumbers in crystalline ZnO and In₂O₃ were 5.3% from measured ones in r²SCAN (root mean square, with the stretches' anharmonicity taken out), which just misses our bar of 5%. HSE06's gap of amorphous InGaZnO₄ is 21% under measured ones, and DD-PBE0's and HISS's are 8 to 9% over.", "cell": {"atoms": "Ga72 O108", "side_Å": 12.87, "film's_density_g/cm³": 5.26}, "site": "cell 5, site 165, an O that was chosen at random, apart from its cell's others", "cell's_gap_eV": {"r²SCAN": 2.28, "HSE06": 3.43, "DD-PBE0": 4.73, "HISS": 4.48, "HSE06, relaxed": 3.5}, "calculated_static_permittivity_in_the_correction": 11.1, "charges": [{"charge": "+1", "starting_structures": "65, of which 6 went to another place or bonding", "hydrogen_is": "a hydroxyl", "hydrogen": [{"nearest_O_Å": 0.973, "next_O_Å": 2.39, "between_those_O_Å": 2.92, "nearest_O's_metals": "Ga at 1.90 Å (5 O), Ga at 2.10 Å (6 O)", "Bader_charge_e": 0.6}], "from_the_chosen_site_Å": 2.47, "film's_change": {"furthest_move": "Ga by 0.37 Å"}, "atoms_within_3.5_Å_xyz": "H 0.00 0.00 0.00; O -0.25 0.85 -0.41; Ga -1.63 0.32 -1.60; O 1.27 0.23 2.01; O -0.92 -2.18 0.44; O 1.52 -1.90 -0.50; Ga 0.78 1.99 1.56; Ga 1.20 1.70 -1.66; Ga 2.18 -1.20 1.16; O -0.85 -1.26 -2.32; O 2.03 2.04 0.01; Ga -0.06 -2.64 -1.24; O -2.93 -0.41 -0.44; O 1.74 -0.03 -2.61; O -0.93 1.47 2.61; O -0.42 1.34 -2.98", "H's_wavenumbers_cm⁻¹": [3622, 1007, 644], "formation_energy_eV": {"r²SCAN": -0.14, "HSE06": 0.11, "DD-PBE0": 0.64, "HISS": 0.53, "HSE06, relaxed": 0.16}, "of_which_the_images'_correction_in_r²SCAN_eV": 0.14, "to_add_for_a_free_energy_eV": {"for its H, against 0.05 bar of H₂": {"100 °C": 0.44, "250 °C": 0.56}}}, {"charge": "0", "searched_without": "any start from the hydroxyl beside trapped electrons, which with one electron may be a form too, and the lowest", "starting_structures": "2, of which 1 gave electrons to the conduction band", "hydrogen_is": "H on metal", "hydrogen": [{"nearest_O_Å": 1.858, "its_metals": "Ga at 1.77 Å (4 O)", "Bader_charge_e": -0.12}], "from_the_chosen_site_Å": 2.82, "film's_change": {"furthest_move": "Ga by 1.02 Å", "move_over_0.5_Å": "1 Ga and 3 O", "bonds_broken": "3 Ga–O", "bonds_made": "3 Ga–O"}, "formation_energy_eV": {"r²SCAN": 2.57, "HSE06": 2.74, "DD-PBE0": 2.77, "HISS": 2.85, "HSE06, relaxed": 2.74}}, {"charge": "−1", "searched_as": "H⁻ on metal", "starting_structures": "45, of which 15 went to another place or bonding and 5 gave electrons to the conduction band", "hydrogen_is": "H on metal", "hydrogen": [{"nearest_O_Å": 2.438, "its_metals": "Ga at 1.62 Å (4 O), Ga at 1.90 Å (5 O)", "Bader_charge_e": -0.45}], "from_the_chosen_site_Å": 2.89, "film's_change": {"furthest_move": "Ga by 1.02 Å", "move_over_0.5_Å": "1 Ga and 4 O", "bonds_broken": "3 Ga–O", "bonds_made": "3 Ga–O"}, "atoms_within_3.5_Å_xyz": "H 0.00 0.00 0.00; Ga 0.93 0.08 1.32; Ga -1.66 0.51 -0.76; O 0.71 -2.04 1.13; O 1.29 1.92 0.76; O -2.03 -1.32 -0.45; O -1.96 1.23 1.06; O -0.97 -0.33 -2.44; O -0.98 2.14 -1.45; O 1.01 -2.11 -1.65; Ga -0.87 -2.11 -1.74; Ga 0.09 2.95 -0.17; O -0.01 0.37 3.04; O 3.21 0.33 -0.16; O 1.80 1.22 -2.47; O 2.42 -0.41 2.33; Ga 0.46 0.41 -3.35; Ga 1.63 -2.99 -0.15; Ga 2.70 2.04 -0.76; Ga -1.77 0.84 2.87", "H's_wavenumbers_cm⁻¹": [1711, 960, 751], "highest_filled_Kohn–Sham_level_with_over_8%_on_H,_where_near_or_over_the_valence_edge_eV": {"r²SCAN": -1.93, "HSE06": -2.89, "DD-PBE0": -4.12, "HISS": -3.76, "HSE06, relaxed": -2.93}, "formation_energy_eV": {"r²SCAN": 0.97, "HSE06": 0.78, "DD-PBE0": 0.24, "HISS": 0.4, "HSE06, relaxed": 0.74}, "of_which_the_images'_correction_in_r²SCAN_eV": 0.13, "to_add_for_a_free_energy_eV": {"for its H, against 0.05 bar of H₂": {"100 °C": 0.33}}}, {"charge": "−1", "searched_as": "a hydroxyl beside two trapped electrons", "starting_structures": "84, of which 23 went to another place or bonding, 7 trapped their charge elsewhere in the film and 1 gave electrons to the conduction band", "hydrogen_is": "a hydroxyl", "hydrogen": [{"nearest_O_Å": 0.978, "next_O_Å": 1.98, "between_those_O_Å": 2.86, "nearest_O's_metals": "Ga at 1.83 Å (4 O), Ga at 2.03 Å (6 O)", "Bader_charge_e": 0.61}], "trapped_electrons": {"of_the_highest_filled_level": "Ga with 3 O has 23% (and gains 0.71 e), Ga with 3 O has 18% (and gains 0.54 e)", "closest_of_those_metals": "Ga–Ga at 2.45 Å, against 3.44 in the perfect film"}, "from_the_chosen_site_Å": 2.07, "film's_change": {"furthest_move": "O by 1.63 Å", "move_over_0.5_Å": "3 O and 2 Ga", "bonds_broken": "4 Ga–O", "bonds_made": "3 Ga–O"}, "atoms_within_3.5_Å_xyz": "H 0.00 0.00 0.00; O -0.46 0.60 0.62; O 0.19 -1.82 -0.75; Ga 0.08 -0.02 2.25; O -1.73 -0.03 -1.70; O 2.33 0.50 0.74; O 0.99 1.60 -1.65; Ga -2.36 0.88 -0.02; O -0.24 -1.81 1.93; Ga -1.70 -1.81 -0.95; Ga -0.35 0.82 -2.65; Ga 2.00 2.17 0.03; O -2.79 -0.95 0.35; Ga 0.74 -2.92 0.72; O -1.81 2.52 -0.82; O 0.69 2.99 1.22; Ga 3.26 -0.91 -0.13; Ga 1.04 -2.22 -2.47", "H's_wavenumbers_cm⁻¹": [3492, 1205, 660], "trapped_electrons'_Kohn–Sham_level_eV": {"r²SCAN": -1.53, "HSE06": -2.32, "DD-PBE0": -3.49, "HISS": -3.06, "HSE06, relaxed": -2.34}, "formation_energy_eV": {"r²SCAN": 1.0, "HSE06": 0.76, "DD-PBE0": 0.24, "HISS": 0.45, "HSE06, relaxed": 0.72}, "of_which_the_images'_correction_in_r²SCAN_eV": 0.1, "relaxed_at_+1,_in_r²SCAN_at_the_lower_cutoff": {"over_the_form_given_at_+1_eV": 0.8, "film's_furthest_atom_from_its_first_place_Å": 0.69}}], "level_(+1/−1)_from_the_conduction_edge_eV": {"r²SCAN": 0.56, "HSE06": 0.32, "DD-PBE0": -0.2, "HISS": -0.06, "HSE06, relaxed": 0.28}, "that_level_with_each_form_at_−1_eV": {"searched as H⁻ on metal": {"r²SCAN": 0.56, "HSE06": 0.33, "DD-PBE0": -0.2, "HISS": -0.06, "HSE06, relaxed": 0.29}, "searched as a hydroxyl beside two trapped electrons": {"r²SCAN": 0.57, "HSE06": 0.32, "DD-PBE0": -0.2, "HISS": -0.04, "HSE06, relaxed": 0.28}}, "stable_charge_at_the_conduction_edge,_before_any_hop": {"r²SCAN": "+1", "HSE06": "+1", "DD-PBE0": "−1", "HISS": "−1", "HSE06, relaxed": "+1"}, "those_methods_agree_on_it": false, "notes": ["In the first form at −1, the film doesn't go back once the defect is undone, but in r²SCAN stays 0.33 eV over where it began.", "In the second form at −1, the film doesn't go back once the defect is undone, but in r²SCAN stays 0.37 eV over where it began."], "note_on_the_runs": "A run of rough relaxations has up to four, with the time of all and the steps of the longest.", "run_times": ["rough r²SCAN relaxations of a search, in our DFT code, 35 runs (180 to 181 atoms): 53 to 645 s each on 8 vCPUs (AMD EPYC, Intel Xeon).", "relaxations with a learned potential, and not DFT, 2 runs (181 atoms): 6 to 9 s each on one shared H100.", "r²SCAN relaxation and single point, in our DFT code, 6 runs (180 to 181 atoms): 195 to 450 s each on 8 vCPUs (AMD EPYC, Intel Xeon).", "single points in HSE06, DD-PBE0, HISS, with the search for lower states, in our DFT code, 4 runs (180 to 181 atoms): 37 to 107 s each on one H200.", "HSE06 relaxation and single point, in our DFT code, 4 runs (180 to 181 atoms): 21 to 50 s each on one H200.", "r²SCAN force constants by finite differences, in our DFT code, 3 runs (181 atoms): 276 to 779 s each on 8 vCPUs (AMD EPYC, Intel Xeon).", "the molecule H₂ in each method, in our DFT code (2 atoms): 47 s on one H200.", "rough r²SCAN relaxations of a search, in our DFT code, 23 runs (180 to 181 atoms): 231 to 3,364 s each on 4 vCPUs (AMD EPYC, Intel Xeon).", "single points in HSE06, DD-PBE0, HISS, with the search for lower states, in our DFT code (181 atoms): 66 s on one H100.", "HSE06 relaxation and single point, in our DFT code (181 atoms): 31 s on one H100.", "r²SCAN relaxation and single point, in our DFT code (180 atoms): 20 s on one H200.", "single points in r²SCAN, HSE06, DD-PBE0, HISS, with the search for lower states, in our DFT code (180 atoms): 137 s on one H200.", "single points in HSE06, with the search for lower states, in our DFT code (180 atoms): 42 s on one H200."]}